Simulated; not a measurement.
{"formula": "Ir3Pt", "space_group": "P4/mmm", "property": "relaxed structure and formation energy", "method": {"name": "r²SCAN", "program": "dft", "known_error": "On alloys and other crystals with few anions or none in our tests, it missed measured formation enthalpies by 0.05 eV per atom and volumes by 1.5% on average. Its competing phases and elements may have used any of our builds. Put on one zero, their energies agreed within 0.13 meV per atom in nine of ten, but about one magnetic run in fifty ended in another state."}, "notes": ["A learned potential took the relaxation's first steps, and DFT finished it. No distortion of lower symmetry was looked for, except any that an order of spins or orbitals brings, so the crystal may be unstable against one.", "The values with spin–orbit coupling rest on a further run, with no atom moved. All the others leave it out.", "The hull is built from a list of measured and predicted phases of these elements, in the same method. Most of those were relaxed by a learned potential and then loosely by DFT, which in a few left the potential's cell as it was.", "In our tests the cohesive energies of 22 transition metals missed by 0.4 eV per atom on average, and a compound carries its elements' errors in proportion.", "The states at the Fermi level are averaged over about 0.1 eV.", "A label such as Ir1 counts that element's sites, in the structure's order.", "The formation energy is relative to fcc Ir and fcc Pt."], "structure": {"cell": {"a": 2.73, "c": 7.77}, "sites": [["Ir", "1a", 0, 0, 0], ["Ir", "2h", 0.5, 0.5, 0.2412], ["Pt", "1b", 0, 0, 0.5]], "relaxed_in": "r²SCAN", "before_relaxation": {"source": "a calculated one from the Alexandria database", "space_group": "P4/mmm", "cell": {"a": 2.754, "c": 7.818}, "sites": [["Ir", "1a", 0, 0, 0], ["Ir", "2h", 0.5, 0.5, 0.2411], ["Pt", "1b", 0, 0, 0.5]]}}, "values": {"formation_energy_eV_per_atom": 0.04, "energy_above_hull_meV_per_atom": 40, "cohesive_energy_eV_per_atom": 6.72, "band_gap_eV": 0.0, "states_at_fermi_level_per_eV_per_atom": 1.0, "unenhanced_sommerfeld_coefficient_mJ_per_K2_per_mol_of_atoms": 2.36, "density_g_per_cm3": 22.13, "volume_Å3_per_atom": 14.48, "magnetic_order": "none", "formation_energy_with_spin_orbit_eV_per_atom": 0.04, "band_gap_with_spin_orbit_eV": 0.0, "states_at_fermi_level_with_spin_orbit_per_eV_per_atom": 1.0, "dimensions_of_bonding": 3, "is_polar": false, "nearest_neighbours_Å": {"Ir–Ir": 2.69, "Pt–Pt": 2.73}, "neighbours": {"Ir1": "12 Ir (8 at 2.69 and 4 at 2.73 Å) [cuboctahedron]", "Ir2": "8 Ir (4 at 2.69 and 4 at 2.73 Å) and 4 Pt at 2.79 Å [cuboctahedron]", "Pt": "4 Pt at 2.73 Å and 8 Ir at 2.79 Å [cuboctahedron]"}, "lowest_mixture_of_other_formulas": [{"formula": "Ir", "share_of_atoms": 0.75}, {"formula": "Pt", "share_of_atoms": 0.25}], "energy_above_that_mixture_meV_per_atom": 40}, "notes_on_the_results": {"notes": ["Another structure of this formula, one from Alexandria in space group R-3m, lies 4 meV per atom below the crystal, which counts as a tie, and has nearly the same volume.", "No lower state came from starting with parallel or opposed spins."]}, "run_times": {"relaxation_and_ground_state": ["The learned potential PET-MAD, first guess at the structure, which DFT may not use (4 atoms): 12 s on 4 vCPUs (AMD EPYC).", "r²SCAN single point, 17 runs: from 4 s (4 atoms, 588 k-points, spin-polarised, light settings) to 20 s (8 atoms, 400 k-points, spin-polarised, light settings) on 4 vCPUs, summing to 2.7 min.", "r²SCAN relaxation (4 atoms, 726 k-points, 5 steps): 7 s on 4 vCPUs (AMD EPYC).", "r²SCAN relaxation (4 atoms, 3,468 k-points, 4 steps): 11 s on 16 vCPUs (AMD EPYC).", "r²SCAN single point with band energies (4 atoms, 726 k-points, bands at 333 k-points): 11 s on 4 vCPUs (AMD EPYC).", "r²SCAN single point with density of states (4 atoms, 2,250 k-points): 7 s on 4 vCPUs (AMD EPYC).", "r²SCAN+SOC single point with density of states (4 atoms, 2,250 k-points): 16 s on 16 vCPUs (AMD EPYC).", "Together these used 20 vCPU-minutes."]}}